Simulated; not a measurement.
{"formula": "CsRbGeI4", "space_group": "I4mm", "property": "Bader charges", "method": {"name": "r²SCAN+rVV10, with Bader's analysis of the density", "program": "our DFT code", "known_error": "In our tests on over 100 crystals, our DFT code's and VASP's mean charges of an element differed by 0.01 e in the median, and by about 0.3 e at most, in perchlorates, where our DFT code's match a calculation with all the electrons."}, "notes": ["Sites are numbered by element in the order of the structure's list, and are given only where an element's atoms differ by 0.05 e or more.", "A Bader charge is not an oxidation state: in a salt it's usually smaller, and in an alloy it also counts how the atoms share the space.", "Our own script averages the atoms' charges, and gives any maximum of the density on a bond between two like atoms of a non-metal or metalloid to those atoms.", "The values leave out spin–orbit coupling.", "The remaining notes are on the crystal's structure and ground state.", "With spin–orbit coupling a gap in r²SCAN+rVV10 is usually too narrow, so it needn't be nearer the real one than the gap without."], "caution": "The crystal's structure or ground state is in some doubt; see the notes after the results.", "values": {"mean_charges_e": {"Cs": 0.83, "Rb": 0.86, "Ge": 0.74, "I": -0.61}, "charges_of_unlike_sites_e": {"I1": -0.7, "I2": -0.66, "I3": -0.53}, "mean_basin_volumes_Å3": {"Cs": 41.0, "Rb": 32.2, "Ge": 18.5, "I": 52.3}}, "structure": {"cell": {"a": 5.806, "c": 18.636}, "sites": [["Cs", "2a", 0, 0, 0], ["Rb", "2a", 0, 0, 0.2791], ["Ge", "2a", 0, 0, 0.6415], ["I", "2a", 0, 0, 0.4759], ["I", "2a", 0, 0, 0.8003], ["I", "4b", 0, 0.5, 0.1426]], "relaxed_in": "r²SCAN+rVV10", "starting_structure": "a calculated one from the Alexandria database"}, "ground_state": {"method": "r²SCAN+rVV10", "program": "our DFT code", "energy_above_hull_meV_per_atom": 26, "magnetic_order": "none"}, "notes_on_the_results": {"notes": ["The basins leave out 4% of the cell, where the density is under 0.001 electrons per bohr³.", "The remaining notes are on the crystal's structure and ground state.", "At its size, the gap in r²SCAN+rVV10 is typically 20 to 40% too narrow, by our tests, and can be under half the real one."]}, "run_times": {"this_property": ["Our DFT code, r²SCAN+rVV10 single point with Bader charges (7 atoms, 147 k-points): 28 s on 4 vCPUs (Intel Xeon)."]}}